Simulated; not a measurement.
{"formula": "ErYO2(CN2)", "space_group": "P3m1", "property": "band gap", "method": {"name": "HSE06, without phonons or spin–orbit coupling", "program": "our DFT code", "known_error": "In our tests on crystals other than halides to which it gave 4 to 6 eV, HSE06 missed 14 measured band gaps by 0.4 eV on average, nearly always too narrow, and 28 edges of absorption by as much, either way."}, "notes": ["Real 4f levels can lie within the gap, and absorb light below it.", "Coordinates of k are in the reciprocal axes of the conventional cell.", "The remaining notes are on the crystal's structure and ground state.", "Er is calculated as trivalent, with its 4f electrons held in the core, so their moment and levels are left out. Its PAW file is pslibrary's, regenerated with an added f projector that was set by agreement with VASP."], "structure": {"cell": {"a": 3.682, "c": 8.145}, "sites": [["Er", "1a", 0, 0, 0], ["Y", "1b", "1/3", "2/3", 0.3537], ["C", "1c", "2/3", "1/3", 0.6777], ["O", "1a", 0, 0, 0.2768], ["O", "1b", "1/3", "2/3", 0.0711], ["N", "1c", "2/3", "1/3", 0.5269], ["N", "1c", "2/3", "1/3", 0.8282]], "relaxed_in": "r²SCAN", "starting_structure": "a calculated one from the Open Quantum Materials Database"}, "values": {"band_gap_eV": 5.22, "gap_type": "direct", "valence_top_at": "Γ", "conduction_bottom_at": "Γ", "least_direct_gap_eV": 5.22}, "ground_state": {"method": "r²SCAN", "program": "our DFT code", "energy_above_hull_meV_per_atom": 1, "band_gap_eV": 4.39, "magnetic_order_without_4f_moments": "none"}, "notes_on_the_results": {"notes": ["The valence bands are as high at a point near k = (0.05, 0, 0.11), to within 0.01 eV."]}, "run_times": {"this_property": ["Our DFT code, HSE06 single point with band energies (7 atoms, 75 k-points, bands at 5 k-points): 30 s on 16 vCPUs (Intel Xeon)."]}}